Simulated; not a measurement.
{"formula": "Y8Rh3Pt2", "space_group": "Cmmm", "property": "orbital make-up of the electronic states", "method": {"name": "r²SCAN, with Löwdin's projections of the states", "program": "our DFT code", "known_error": "In our tests on 61 crystals, our DFT code and VASP agreed within 0.05 eV on a centre and 1 point on a share nine times in ten, but another choice of orbitals often changes a share by 10 to 60% of itself, and typically moves a centre by 0.1 eV, or by 0.3 for an early metal's d and 0.7 for a metal's p."}, "notes": ["Our DFT code projects the states on free atoms' orbitals, made orthogonal by Löwdin's method, and our own script averages over energy, so counts and shares are approximate.", "A shell's centre is the mean energy of the middle 80% of its filled states, over all its element's atoms, and its marks are the means around their 10% and 90% points. Its count includes its share of the bonds, so a formally empty shell has one too.", "Energies are from the Fermi level, and states are counted down to −12 eV, or −17 for Y 4d. A shell may have gaps between its marks, so its centre is a mean and needn't be a level. Weight in a distant band can pull a mark far out, and the centre too.", "Densities of states are of both spins, and are converged to about 5%, except beside narrow peaks and in dips. Those at the Fermi level are averaged over about 0.1 eV, so beside a steep edge they take in its tail.", "The rest of the states lies in shells that aren't named, such as most elements' outer s, or in no orbital, as between the atoms. Most metals' empty p shells aren't projected on, so their neighbours' counts and shares take in part of that weight.", "The d shell of Y is wide enough to take in part of the neighbours' states, so its weight in the filled states and at the Fermi level can be too high.", "These states are calculated without spin–orbit coupling, which would split Pt 5d."], "structure": {"cell": {"a": 9.776, "b": 13.674, "c": 4.799}, "sites": [["Y", "4i", 0, 0.1225, 0], ["Y", "4i", 0, 0.3761, 0], ["Y", "8q", 0.2492, 0.377, 0.5], ["Rh", "2c", 0.5, 0, 0.5], ["Rh", "4g", 0.2517, 0, 0], ["Pt", "4j", 0, 0.2488, 0.5]], "relaxed_in": "r²SCAN", "starting_structure": "a calculated one from the Alexandria database"}, "values": {"filled_shells": {"Y 4d": {"electrons_per_atom": 2.0, "centre_eV": -2.2, "lower_mark_eV": -4.1, "upper_mark_eV": -0.3}, "Rh 4d": {"electrons_per_atom": 8.4, "centre_eV": -2.64, "lower_mark_eV": -3.4, "upper_mark_eV": -1.8}, "Pt 5d": {"electrons_per_atom": 9.0, "centre_eV": -3.88, "lower_mark_eV": -4.2, "upper_mark_eV": -3.2}}, "states_at_the_fermi_level_per_eV_per_atom": 0.84, "mean_states_per_eV_per_atom_in_ranges_from_the_fermi_level": {"−1.5 to 0 eV": 0.52, "−0.3 to 0 eV": 0.63, "0 to 0.3 eV": 0.82, "0 to 1.5 eV": 0.95}, "shares_at_the_fermi_level_percent": {"Y 4d": 68, "Rh 4d": 7, "Pt 5d": 1, "the rest": 23}, "states_at_the_fermi_level_per_eV_per_atom_of_its_element": {"Y 4d": 0.93, "Rh 4d": 0.27, "Pt 5d": 0.065}}, "ground_state": {"method": "r²SCAN", "program": "our DFT code", "energy_above_hull_meV_per_atom": 55, "magnetic_order": "none"}, "notes_on_the_results": {"notes": ["Within 1.5 eV of the Fermi level the density of states, per eV and atom and averaged over about 0.1 eV, is highest (1.37) at +1.45 eV. Within 1.5 eV of the Fermi level it is lowest (0.33) at −0.70 eV."]}, "run_times": {"this_property": ["Our DFT code, r²SCAN single point with density of states (13 atoms, 200 k-points, 1,134-point k-mesh for the density of states): 35 s on 16 vCPUs (AMD EPYC)."]}}